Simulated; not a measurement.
{"formula": "Ba2Fe6O11", "space_group": "Pnnm", "property": "altermagnetism and spin splitting", "method": {"name": "r²SCAN+U (U = 2.5 eV on Fe)", "program": "dft", "known_error": "Its classing of a given order agreed with a second analysis for all 137 antiferromagnets in our tests, and r²SCAN overstated the largest splitting by 40% in the one metal that we set against photoemission (Yang et al., arXiv:2405.12575)."}, "notes": ["These values belong to the calculated collinear order, which may well not be the real one, and another order would have others.", "The remaining notes are on the crystal's structure and ground state.", "In our tests on oxides, the gap in r²SCAN with a U missed measured ones by 0.5 eV on average, and was about as often too wide as too narrow.", "r²SCAN+U can choose the wrong magnetic order, or give one to a crystal that really has none."], "caution": "The crystal's structure or ground state is in some doubt; see the notes after the results.", "structure": {"cell": {"a": 5.193, "b": 23.08, "c": 8.928}, "sites": [["Ba", "4g", -0.0318, 0.1541, 0], ["Ba", "4g", 0.3891, 0.3598, 0], ["Fe", "2a", 0, 0, 0], ["Fe", "2c", 0, 0.5, 0], ["Fe", "4e", 0, 0, 0.3317], ["Fe", "8h", 0.0082, 0.5735, 0.3222], ["Fe", "8h", 0.1145, 0.7142, 0.2062], ["O", "4g", 0.0621, 0.7038, 0], ["O", "4g", 0.3232, 0.9454, 0], ["O", "4g", 0.33, 0.545, 0], ["O", "8h", 0.0115, 0.3463, 0.3202], ["O", "8h", 0.0291, 0.2144, 0.2621], ["O", "8h", 0.1457, 0.0504, 0.1632], ["O", "8h", 0.1797, 0.4513, 0.1579]], "relaxed_in": "r²SCAN+U (U = 2.5 eV on Fe)", "starting_structure": "a measured one from the Crystallography Open Database"}, "values": {"is_altermagnet": true, "largest_spin_moment_within_a_sphere_μB": 3.99, "wave_type": "d", "mean_splitting_in_the_top_1_eV_of_filled_states_eV": 0.002, "mean_splitting_in_the_bottom_1_eV_of_empty_states_eV": 0.001, "largest_splitting_in_those_filled_states_eV": 0.028, "is_clearly_below_other_sorts_of_order": null, "best_other_order_less_best_altermagnet_meV_per_magnetic_atom": 15}, "ground_state": {"method": "r²SCAN+U", "program": "dft", "energy_above_hull_meV_per_atom": 10, "magnetic_order": "antiferromagnetic"}, "notes_on_the_results": {"notes": ["In the calculated order, spins are opposed in half of the Fe1–Fe3 pairs at 2.96 Å and in half of the Fe2–Fe3 pairs at 3.00 Å. An element's sites are numbered as they come in the structure. The real crystal's pattern can be another.", "It is an altermagnet, of d-wave type. No translation or inversion takes one spin's atoms to the other's, but a twofold screw rotation does. So the two spins' bands are split, with a sign that changes across two surfaces through Γ. Of the orders that were searched, the best that isn't an altermagnet lies 15 meV per Fe higher. That compares the best order of each sort on the structure and k-points of the search's rougher runs, and so leaves out what each gains by relaxing. An order that alternates from cell to cell is no altermagnet. For each of the 7 distinct ways to double the cell, the one that is most like this order was also run, with no atom moved from this order's own relaxed structure. The lowest of those, which alternates across the (010) planes, lies 16 meV per Fe higher. The energy that is given for the best other order counts the lowest of the doubled cells too.", "The splittings leave out spin–orbit coupling, and are between each band and the same band of the other spin at its k-point. A mean splitting is over a mesh of 251 k-points that is skewed to keep off the planes where symmetry allows no splitting. The largest splitting found in the top 1 eV of the filled states is 0.028 eV, between −1.03 and −1.00 eV from the valence top, at a point near k = (0.18, 0.28, 0.41). Bands are paired in order of energy, which understates a splitting where they cross. Here k is in the reciprocal axes of the conventional cell.", "The remaining notes are on the crystal's structure and ground state.", "The crystal's relaxation moved far from the starting structure.", "A non-collinear magnetic order, of which none was calculated, is likely to be lower.", "In its magnetic order, a distortion shifts atoms by up to 0.03 Å, which is averaged out in the structure that is given."]}, "run_times": {"this_property": ["r²SCAN+U single point with band energies (76 atoms, 48 k-points, bands at 125 k-points, spin-polarised): 8.1 min on 16 vCPUs (AMD EPYC).", "r²SCAN+U single point, 8 runs (spin-polarised): from 3.4 min (76 atoms, 48 k-points) to 9.0 min (152 atoms, 24 k-points) on 16 vCPUs, summing to 58 min.", "Together these used 18 vCPU-hours."]}}